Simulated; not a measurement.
{"formula": "Ba2Pt4CuSn3", "space_group": "P-4m2", "property": "Bader charges", "method": {"name": "r²SCAN, with Bader's analysis of the density", "program": "our DFT code", "known_error": "In our tests on over 100 crystals, our DFT code's and VASP's mean charges of an element differed by 0.01 e in the median, and by about 0.3 e at most, in perchlorates, where our DFT code's match a calculation with all the electrons."}, "notes": ["Sites are numbered by element in the order of the structure's list, and are given only where an element's atoms differ by 0.05 e or more.", "A Bader charge is not an oxidation state: in a salt it's usually smaller, and in an alloy it also counts how the atoms share the space.", "Our own script averages the atoms' charges, and gives any maximum of the density on a bond between two like atoms of a non-metal or metalloid to those atoms.", "Electrons between the atoms, as in an electride, count as an atom's unless the density has a maximum there.", "The values leave out spin–orbit coupling."], "structure": {"cell": {"a": 4.66, "c": 10.733}, "sites": [["Ba", "2g", 0, 0.5, 0.256], ["Pt", "1a", 0, 0, 0], ["Pt", "1b", 0.5, 0.5, 0], ["Pt", "2g", 0, 0.5, 0.6227], ["Cu", "1c", 0.5, 0.5, 0.5], ["Sn", "1d", 0, 0, 0.5], ["Sn", "2g", 0, 0.5, 0.8756]], "relaxed_in": "r²SCAN", "starting_structure": "a calculated one from the Alexandria database"}, "values": {"mean_charges_e": {"Ba": 1.32, "Pt": -1.11, "Cu": 0.13, "Sn": 0.55}, "charges_of_unlike_sites_e": {"Pt1": -1.0, "Pt2": -1.0, "Pt3": -1.21, "Sn1": 0.5, "Sn2": 0.58}, "mean_basin_volumes_Å3": {"Ba": 25.1, "Pt": 26.4, "Cu": 15.7, "Sn": 20.6}}, "ground_state": {"method": "r²SCAN", "program": "our DFT code", "energy_above_hull_meV_per_atom": 63, "magnetic_order": "none"}, "run_times": {"this_property": ["Our DFT code, r²SCAN single point with Bader charges (10 atoms, 384 k-points): 62 s on 4 vCPUs (AMD EPYC)."]}}